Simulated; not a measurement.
{"material": "amorphous Ge₃₄Te₅₃Se₁₃", "nominal_atomic_percent": {"Ge": 34.0, "Se": 13.0, "Te": 53.0}, "how_its_cells_were_made": "A learned potential (a NEP) cooled 6 melts of about 100 atoms (starting temperature 1200 K) at 0.7 K/ps, under 0.3 GPa, and another, PET-MAD, annealed them. VASP, in r²SCAN+rVV10 without spin, then relaxed each glass's atoms and volume at 0 K. The melts were cooled under a load, which was chosen to bring six trial glasses near their measured densities. So fast a quench leaves more disorder than a real glass has, and the composition may really crystallise or unmix.", "cell": "Number 1 of 6. One cell's values scatter about the glass's.", "atoms_in_the_cell": {"Ge": 34, "Se": 13, "Te": 53}, "structure": {"method": "A learned potential's quench, last relaxed in r²SCAN+rVV10 by our DFT code.", "cubic_cell_side_angstrom": 14.851, "positions_angstrom": {"Ge": [[5.48, 1.61, 12.51], [3.49, 13.28, 13.64], [4.15, 12.12, 9.49], [1.92, 4.57, 9.8], [2.43, 6.39, 12.8], [2.49, 9.93, 12.96], [0.44, 10.71, 10.66], [12.63, 2.27, 12.59], [6.38, 13.19, 6.69], [11.59, 8.93, 12.61], [12.82, 14.15, 10.59], [9.03, 10.99, 14.31], [1.45, 9.8, 3.14], [2.72, 12.97, 1.9], [10.58, 13.41, 13.02], [13.09, 10.38, 4.81], [10.52, 8.68, 1.37], [13.71, 6.27, 11.39], [13.07, 3.27, 2.68], [7.45, 5.4, 7.08], [12.49, 6.51, 4.1], [5.5, 4.0, 11.77], [1.54, 10.36, 7.06], [0.47, 13.75, 8.08], [7.68, 9.42, 7.6], [8.21, 7.15, 14.2], [9.36, 1.95, 6.43], [9.77, 12.19, 5.83], [8.0, 3.52, 14.71], [2.25, 8.41, 1.22], [10.92, 5.01, 7.35], [10.24, 5.45, 9.85], [0.59, 5.29, 2.27], [10.77, 0.67, 1.41]], "Se": [[14.48, 10.01, 8.41], [3.73, 10.25, 8.03], [12.09, 14.2, 14.79], [9.27, 5.47, 5.59], [14.14, 7.3, 2.59], [14.29, 10.98, 2.71], [3.31, 11.26, 3.47], [4.05, 9.36, 0.06], [1.6, 12.86, 10.08], [11.24, 4.74, 3.17], [4.79, 13.38, 0.79], [12.44, 1.07, 3.1], [11.56, 2.7, 6.92]], "Te": [[8.99, 14.3, 7.39], [12.75, 13.84, 8.02], [6.81, 0.01, 10.83], [7.9, 9.25, 1.16], [1.59, 0.24, 3.0], [1.52, 8.41, 5.34], [1.24, 12.33, 14.65], [10.22, 10.19, 7.44], [13.05, 6.45, 6.63], [4.77, 5.66, 13.87], [12.58, 4.01, 10.41], [8.54, 0.01, 2.73], [7.56, 11.66, 4.48], [5.51, 14.41, 4.48], [14.12, 4.0, 0.37], [0.57, 7.79, 14.1], [5.52, 6.06, 5.43], [4.75, 11.53, 12.05], [10.86, 8.56, 3.96], [0.76, 6.88, 9.4], [9.09, 9.72, 12.04], [6.3, 1.59, 0.12], [6.61, 9.02, 5.24], [7.66, 7.21, 8.99], [8.12, 4.24, 12.19], [4.85, 14.72, 8.92], [7.6, 3.01, 8.15], [2.8, 1.98, 1.38], [10.69, 0.72, 11.33], [0.52, 3.31, 7.99], [4.9, 3.09, 2.98], [10.99, 6.78, 14.43], [1.41, 4.03, 12.29], [13.0, 11.77, 11.72], [11.44, 10.95, 0.56], [3.05, 0.72, 12.5], [1.74, 1.01, 7.2], [10.52, 2.88, 0.01], [0.23, 3.69, 4.27], [14.68, 0.79, 11.56], [4.48, 4.45, 9.25], [3.18, 4.88, 6.47], [1.38, 12.69, 5.91], [7.51, 5.54, 1.45], [3.41, 7.96, 10.92], [11.75, 7.73, 10.1], [11.85, 12.72, 4.45], [8.56, 2.44, 3.98], [4.42, 2.04, 5.4], [6.06, 7.68, 12.33], [8.12, 13.4, 14.27], [6.87, 11.23, 9.32], [3.05, 6.11, 2.18]]}}, "density": {"method": "The volume that VASP's r²SCAN+rVV10 gave after the learned potential's quench.", "known_error": "It was about 4% under the measured density in 32 chalcogenide glasses and films.", "g_per_cm3": 5.2}, "thermal_conductivity": {"method": "Calculated by the harmonic theory of Allen and Feldman, in r²SCAN+rVV10 without spin, by our plane-wave PAW DFT code. That relaxed the cell's atoms again at its volume, to 0.003 eV/Å, and found its force constants by perturbation theory, at 300 eV and Γ. They were interpolated to 4×4×4 wavevectors. The long-ranged forces of the Born charges are left out in this cell, and the levels there are smeared by 0.05 eV. A mode's diffusivity sums its couplings to the others by the heat flux, and we gave that sum's delta function a Gaussian's standard deviation of 0.31 meV, which is four spacings of the lower half of the modes. The modes have Bose–Einstein statistics, and the structure is frozen at every temperature. Anharmonicity, the long free paths of sound waves, any electrons' heat and a film's interfaces are left out.", "known_error": "It usually reads low, and it failed its check on changes. For about 35 chalcogenide glasses and films at room temperature, it gave a median of about 0.75 of the measured value, and 0.6 to 1.15 for eight in ten. Most bulk selenides read about 0.7, as did Ge₂Sb₂Te₅, the best-measured film, while one laboratory's films and two Te-rich glasses mostly read high. It followed the changes among bulk Ge–Ga–Se glasses, but among like tellurides it did worse than assuming none. Other temperatures are unchecked, and many such glasses soften or crystallise below 600 K.", "at_300_k_w_per_m_k": 0.133, "along_x_y_and_z_at_300_k_w_per_m_k": [0.115, 0.161, 0.125], "by_temperature_w_per_m_k": {"100 K": 0.125, "150 K": 0.13, "200 K": 0.132, "250 K": 0.133, "300 K": 0.133, "400 K": 0.134, "500 K": 0.134, "600 K": 0.134}, "notes_on_the_results": {"cautions": ["Its response to a field was very uneven, or off by over 10% by the program's estimate, so it was run again without the field."]}}, "run_times": ["r²SCAN+rVV10 relaxation, perturbation theory with a field and Allen–Feldman sums in our DFT code (100 atoms): 2,910 s on 16 vCPUs (AMD EPYC).", "r²SCAN+rVV10 relaxation, perturbation theory and Allen–Feldman sums in our DFT code (100 atoms): 2,629 s on 16 vCPUs (AMD EPYC)."]}